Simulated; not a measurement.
{"formula": "Zr2Fe5B4", "space_group": "Fmmm", "property": "electric field gradients and quadrupole couplings", "method": {"name": "r²SCAN", "program": "dft", "known_error": "In our tests on 74 crystals, none a known magnet or with a U, 83 quadrupole couplings lay typically 10% from the measured ones, but small ones can be far off, and in four salts with nearly degenerate d orbitals Fe's Mössbauer splittings were mostly 1.6 to 3 times too large."}, "notes": ["The gradients are for atoms at rest. Vzz is the tensor's principal value of largest size. A coupling is the size of eQVzz/h, for the isotope's tabulated quadrupole moment Q (Stone, IAEA, INDC(NDS)-0833, 2021). A site's number counts its element's sites in the structure's order.", "At Zr, Fe1, Fe2 and Fe3, a coarser mesh of k-points may change the gradient by up to a quarter, or by 0.04 × 10²¹ V/m² where it is small.", "The gradients are those of the magnetic state, whose order, uneven filling of the orbitals or slight distortion can give a site a gradient or an asymmetry that the structure's symmetry forbids. Where it makes a site's atoms differ, the largest is given. An NQR line leaves out the hyperfine field of that order, which would split it.", "The remaining notes are on the crystal's structure and ground state.", "r²SCAN puts the magnetic metals Cr, Fe and Co too low in energy beside many of their compounds, so one that has been made can seem unstable, most of all where that element is among its competing phases.", "r²SCAN can give a metal moments that are too large, or that the real one lacks, and can choose the wrong order."], "structure": {"cell": {"a": 4.877, "b": 9.182, "c": 10.817}, "sites": [["Zr", "8i", 0, 0, 0.3502], ["Fe", "4a", 0, 0, 0], ["Fe", "8e", 0.25, 0.25, 0], ["Fe", "8f", 0.25, 0.25, 0.25], ["B", "16m", 0, 0.1406, 0.1416]], "relaxed_in": "r²SCAN", "starting_structure": "a calculated one from the Alexandria database"}, "values": {"sites": {"Zr": {"Vzz_1e21_V_per_m2": 4.8, "asymmetry": 0.29, "isotope": "91Zr", "quadrupole_coupling_size_MHz": 20.4, "highest_NQR_line_MHz": 6.03}, "Fe1": {"Vzz_1e21_V_per_m2": 5.69, "asymmetry": 0.02}, "Fe2": {"Vzz_1e21_V_per_m2": -7.29, "asymmetry": 0.25}, "Fe3": {"Vzz_1e21_V_per_m2": 3.63, "asymmetry": 0.67}, "B": {"Vzz_1e21_V_per_m2": 1.04, "asymmetry": 0.61, "Vzz_axis": "at 82° to its shortest bond (to Fe)", "isotope": "11B", "quadrupole_coupling_size_MHz": 1.02, "highest_NQR_line_MHz": 0.54}}}, "ground_state": {"method": "r²SCAN", "program": "dft", "energy_above_hull_meV_per_atom": 248, "magnetic_order": "ferrimagnetic"}, "notes_on_the_results": {"notes": ["By Löwdin's projections, B's p orbital along the axis of Vzz holds 0.87 electrons, and the two across it 0.98 each on average. These counts move charge from anions to cations, so they compare only between sites with like neighbours, and to about 0.03 electron. In our tests an imbalance of under 0.2 electron followed the gradient poorly."]}, "run_times": {"this_property": ["r²SCAN single point with electric field gradients, 2 runs (11 atoms, spin-polarised): 44 s (720 k-points) and 68 s (1,620 k-points) on 16 vCPUs.", "r²SCAN single point (11 atoms, 720 k-points, spin-polarised): 55 s on 16 vCPUs (Intel Xeon).", "Together these used 45 vCPU-minutes."]}}